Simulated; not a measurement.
{"formula": "Rb4UPu3S8", "space_group": "R-3m", "property": "electric field gradients and quadrupole couplings", "method": {"name": "r²SCAN+rVV10", "program": "dft", "known_error": "In our tests on 74 crystals, none a known magnet or with a U, 83 quadrupole couplings lay typically 10% from the measured ones, but small ones can be far off, and in four salts with nearly degenerate d orbitals Fe's Mössbauer splittings were mostly 1.6 to 3 times too large."}, "notes": ["The gradients are for atoms at rest. Vzz is the tensor's principal value of largest size. A coupling is the size of eQVzz/h, for the isotope's tabulated quadrupole moment Q (Stone, IAEA, INDC(NDS)-0833, 2021). A site's number counts its element's sites in the structure's order.", "Spin–orbit coupling is left out, which can move the gradients at and beside U and Pu. In our tests it moved some heavy elements' by next to nothing, and Bi's in Bi₂Se₃ by over half.", "The remaining notes are on the crystal's structure and ground state.", "A partly filled 5f shell has several states in r²SCAN, and a calculation can end in one that is up to 0.1 eV per atom above the lowest, with another gap and another ranking of the magnetic orders.", "The ground state's moments on uranium and plutonium are the spins alone, without the orbital moments that spin–orbit coupling brings. The real moments on uranium and plutonium, and their order, may be quite different, or they may vanish.", "r²SCAN puts the filled 5f levels of uranium and plutonium too high and the empty ones too low, so the real gap may be much wider than r²SCAN's.", "r²SCAN+rVV10 can choose the wrong magnetic order, or give one to a crystal that really has none."], "caution": "The crystal's structure or ground state is in some doubt; see the notes after the results.", "values": {"sites": {"Rb1": {"Vzz_1e21_V_per_m2": -5.68, "asymmetry": 0.01, "Vzz_axis": "along c", "isotope": "87Rb", "quadrupole_coupling_size_MHz": 18.3, "highest_NQR_line_MHz": 9.16}, "Rb2": {"Vzz_1e21_V_per_m2": -5.91, "asymmetry": 0.07, "Vzz_axis": "along c", "isotope": "87Rb", "quadrupole_coupling_size_MHz": 19.1, "highest_NQR_line_MHz": 9.54}, "U": {"Vzz_1e21_V_per_m2": null}, "Pu": {"Vzz_1e21_V_per_m2": null}, "S1": {"Vzz_1e21_V_per_m2": 0.21, "asymmetry": 0.38, "isotope": "33S", "quadrupole_coupling_size_MHz": 0.352, "highest_NQR_line_MHz": 0.18}, "S2": {"Vzz_1e21_V_per_m2": 0.48, "asymmetry": 0.74, "isotope": "33S", "quadrupole_coupling_size_MHz": 0.802, "highest_NQR_line_MHz": 0.436}}}, "structure": {"cell": {"a": 8.322, "c": 22.738}, "sites": [["Rb", "3a", 0, 0, 0], ["Rb", "9e", 0.5, 0, 0], ["U", "3b", 0, 0, 0.5], ["Pu", "9d", 0.5, 0, 0.5], ["S", "6c", 0, 0, 0.2318], ["S", "18h", 0.1654, 0.8346, 0.5653]], "relaxed_in": "r²SCAN+rVV10", "starting_structure": "a calculated one from the Alexandria database"}, "ground_state": {"method": "r²SCAN+rVV10", "program": "dft", "energy_above_hull_meV_per_atom": null, "magnetic_order": "ferromagnetic", "kind_of_order_is_decided_in_this_method": false}, "notes_on_the_results": {"notes": ["In 10²¹ V/m², Vzz comes out as +15.3 (asymmetry 0.41) at U and +13.6 (asymmetry 0.26) at Pu. That isn't given as a value, since the f shell may be partly filled, and this calculation can't be relied on for which of its orbitals are filled.", "The gradients are those of the magnetic state, whose order, uneven filling of the orbitals or slight distortion can give a site a gradient or an asymmetry that the structure's symmetry forbids. Where it makes a site's atoms differ, the largest is given. Vzz runs from +12.3 to +13.6 at Pu and from −0.39 to +0.48 at S2. An NQR line leaves out the hyperfine field of that order, which would split it.", "The remaining notes are on the crystal's structure and ground state.", "The magnetic order is undecided, since the lowest states are too close to rank with confidence.", "An order of the f orbitals shifts atoms by up to 0.01 Å, which is averaged out in the structure that is given.", "The f electrons can settle in several states here, and a plain start needn't reach the lowest. So after a first relaxation and search of the magnetic orders, the DFT code searched for it, on coarse settings and with no symmetry imposed. The r²SCAN+rVV10 structure and order were then found again, starting from that search's orbitals, which may have less symmetry than the structure that is given. A lower state may still exist, as in a larger cell. The crystal isn't compared with competing phases, since their orbitals weren't searched in that way. The ground state wasn't run with spin–orbit coupling, since such a run can't be started from chosen orbitals here."]}, "run_times": {"this_property": ["r²SCAN+rVV10 single point with electric field gradients (16 atoms, 120 k-points, spin-polarised): 14 min on 16 vCPUs (Intel Xeon)."]}}